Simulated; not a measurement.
{"formula": "Sr2AgZn3Si4", "space_group": "P-4m2", "property": "relaxed structure and formation energy", "method": {"name": "r²SCAN", "program": "dft", "known_error": "On alloys and other crystals with few anions or none in our tests, it missed measured formation enthalpies by 0.05 eV per atom and volumes by 1.5% on average. Its competing phases and elements may have used any of our builds. Put on one zero, their energies agreed within 0.13 meV per atom in nine of ten, but about one magnetic run in fifty ended in another state."}, "notes": ["A learned potential took the relaxation's first steps, and DFT finished it. No distortion of lower symmetry was looked for, except any that an order of spins or orbitals brings, so the crystal may be unstable against one.", "The hull is built from a list of measured and predicted phases of these elements, in the same method. Most of those were relaxed by a learned potential and then loosely by DFT, which in a few left the potential's cell as it was.", "In our tests the cohesive energies of 22 transition metals missed by 0.4 eV per atom on average, and a compound carries its elements' errors in proportion.", "The states at the Fermi level are averaged over about 0.1 eV.", "A label such as Zn1 counts that element's sites, in the structure's order.", "The formation energy is relative to fcc Sr (ferromagnetic in r²SCAN, unlike the real metal; the moments lower that metal by about 8 meV per Sr atom), fcc Ag, hcp Zn and diamond Si.", "Our list of phases has no other structure of this formula, so none was compared."], "structure": {"cell": {"a": 4.271, "c": 10.611}, "sites": [["Sr", "2g", 0, 0.5, 0.2512], ["Ag", "1a", 0, 0, 0], ["Zn", "1b", 0.5, 0.5, 0], ["Zn", "2g", 0, 0.5, 0.6331], ["Si", "1c", 0.5, 0.5, 0.5], ["Si", "1d", 0, 0, 0.5], ["Si", "2g", 0, 0.5, 0.8642]], "relaxed_in": "r²SCAN", "before_relaxation": {"source": "a calculated one from the Alexandria database", "space_group": "P-4m2", "cell": {"a": 4.33, "c": 10.569}, "sites": [["Sr", "2g", 0, 0.5, 0.2519], ["Ag", "1a", 0, 0, 0], ["Zn", "1b", 0.5, 0.5, 0], ["Zn", "2g", 0, 0.5, 0.6317], ["Si", "1c", 0.5, 0.5, 0.5], ["Si", "1d", 0, 0, 0.5], ["Si", "2g", 0, 0.5, 0.8646]]}}, "values": {"formation_energy_eV_per_atom": -0.283, "energy_above_hull_meV_per_atom": 70, "cohesive_energy_eV_per_atom": 3.24, "band_gap_eV": 0.0, "states_at_fermi_level_per_eV_per_atom": 0.32, "unenhanced_sommerfeld_coefficient_mJ_per_K2_per_mol_of_atoms": 0.77, "density_g_per_cm3": 5.08, "volume_Å3_per_atom": 19.35, "magnetic_order": "none", "dimensions_of_bonding": 3, "is_polar": false, "nearest_neighbours_Å": {"Zn–Si": 2.45, "Ag–Si": 2.58, "Sr–Si": 3.26}, "neighbours": {"Sr": "8 Si (4 at 3.26 and 4 at 3.40 Å), 6 Zn (4 at 3.26 and 2 at 3.42 Å) and 2 Ag at 3.42 Å", "Ag": "4 Si at 2.58 Å, 4 Zn at 3.02 Å and 4 Sr at 3.42 Å", "Zn1": "4 Si at 2.58 Å, 4 Ag at 3.02 Å and 4 Sr at 3.42 Å", "Zn2": "5 Si (1 at 2.45 and 4 at 2.56 Å) and 4 Sr at 3.26 Å", "Si1 and Si2": "4 Zn at 2.56 Å, 4 Si at 3.02 Å and 4 Sr at 3.40 Å [distorted cuboctahedron]", "Si3": "3 Zn (1 at 2.45 and 2 at 2.58 Å), 2 Ag at 2.58 Å and 4 Sr at 3.26 Å"}, "lowest_mixture_of_other_formulas": [{"formula": "SrZn2Si2", "space_group": "I4/mmm", "share_of_atoms": 0.5, "formation_energy_eV_per_atom": -0.361, "structure_is_by_analogy": true}, {"formula": "SrAgZnSi2", "space_group": "I-4m2", "share_of_atoms": 0.5, "formation_energy_eV_per_atom": -0.345, "structure_is_from": "OQMD"}], "energy_above_that_mixture_meV_per_atom": 70}, "notes_on_the_results": {"notes": ["No lower state came from starting with parallel spins."]}, "run_times": {"relaxation_and_ground_state": ["The learned potential PET-MAD, first guess at the structure, which DFT may not use (10 atoms): 13 s on 4 vCPUs (Intel Xeon).", "r²SCAN single point, 5 runs (10 atoms): from 9 s (192 k-points, light settings) to 21 s (432 k-points) on 4 vCPUs (AMD EPYC), summing to 80 s.", "r²SCAN relaxation (10 atoms, 196 k-points, 6 steps): 26 s on 4 vCPUs (AMD EPYC).", "r²SCAN single point with band energies (10 atoms, 256 k-points, bands at 115 k-points): 11 s on 16 vCPUs (AMD EPYC).", "Together these used 11 vCPU-minutes."]}}